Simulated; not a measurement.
{"formula": "Ba3SrRh2O9", "space_group": "P-3m1", "property": "magnetic ground state among collinear orders", "method": {"name": "r²SCAN", "program": "dft", "known_error": "On oxides and halides that come out as metals without a U in our tests, it told rightly whether a magnet has a net moment or is an antiferromagnet in 25 of 44, and gave moments to 32 of 38 that have no magnetic order. Its competing phases and elements may have used any of our builds. Put on one zero, their energies agreed within 0.13 meV per atom in nine of ten, but about one magnetic run in fifty ended in another state."}, "notes": ["The moments are spins alone, and a site's is that within a sphere whose radius is about 0.4 of its atom's shortest bond. That holds only a third to three quarters of a 4d or 5d ion's spin.", "A label such as O1 counts that element's sites, in the structure's order.", "Without a U, r²SCAN can turn an insulating oxide or halide with moments into a metal.", "r²SCAN can give a metal moments that are too large, or that the real one lacks, and can choose the wrong order."], "caution": "Some of these results are doubtful; see the notes after them.", "structure": {"cell": {"a": 5.856, "c": 7.378}, "sites": [["Ba", "1a", 0, 0, 0], ["Ba", "2d", "1/3", "2/3", 0.3162], ["Sr", "1b", 0, 0, 0.5], ["Rh", "2d", "1/3", "2/3", 0.8457], ["O", "3e", 0.5, 0, 0], ["O", "6i", 0.1813, 0.8187, 0.6968]], "relaxed_in": "r²SCAN", "starting_structure": "a calculated one from the Alexandria database"}, "values": {"magnetic_order": "ferromagnetic", "kind_of_order_is_decided_in_this_method": false, "net_moment_μB_per_formula_unit": 4.0, "magnetisation_T": 0.21, "site_moments_μB": {"Rh": 0.91, "O1": 0.24, "O2": 0.13}, "spin_polarisation_at_fermi_level_percent": -100, "whole_band_gap_of_the_insulating_spin_eV": 2.01, "list_of_orders": [{"order": "parallel spins", "energy_meV_per_magnetic_atom": 0}, {"order": "spins opposed in none of the Rh–Rh pairs at 4.08 Å and all at 6.12 Å", "energy_meV_per_magnetic_atom": 6.3}, {"order": "spins opposed in 1/6 of the Rh–Rh pairs at 4.08 Å and 1/3 at 6.12 Å", "energy_meV_per_magnetic_atom": 30}, {"order": "spins opposed in 1/3 of the Rh–Rh pairs at 4.08 Å and 1/3 at 6.12 Å", "energy_meV_per_magnetic_atom": 73}, {"order": "spins opposed in all of the Rh–Rh pairs at 4.08 Å and none at 6.12 Å", "energy_meV_per_magnetic_atom": 159}]}, "ground_state": {"method": "r²SCAN", "program": "dft", "energy_above_hull_meV_per_atom": 2}, "notes_on_the_results": {"notes": ["By their coarse meshes of k-points, the list's energies can be several meV off.", "The polarisation is averaged over about 0.1 eV, and is negative since it favours the minority spin.", "The magnetic order is undecided, since the lowest states are too close to rank with confidence. One of them has opposed spins and no net moment, and the values are for another. The pairs that O bridges at over 140° are Rh–O–Rh at 4.08 Å (180°).", "This is the lowest state found from ten collinear starts. The list's distances and energies, per Rh, are from rougher runs with fewer k-points, on the structure relaxed from parallel spins. With the full k-points, and relaxed only where that promised a gain, the best other state lies 3.0 meV per Rh higher. The list leaves out further states, from +77 up.", "The Rh ions lie on a symmetry axis and, by a rough count from the net moment, may have their d level partly filled, and no run started from a Jahn–Teller distortion that alternates from ion to ion. So r²SCAN could have missed a gap that needs such a distortion, or an order of the orbitals or charges.", "It is a half-metal, with its gap in the majority spin.", "The ground state leaves out spin–orbit coupling, which is strong on Rh, and can change or remove the moments, and with them the order and any gap."]}}